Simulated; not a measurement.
{"formula": "AgBF4", "space_group": "Cmcm", "property": "effective masses", "method": {"name": "r²SCAN without spin–orbit coupling or phonons, as the bare bands' conductivity masses, averaged over each edge's carriers at 300 K", "program": "The DFT code and BoltzTraP2 26.3.1", "known_error": "We have no test on bands as narrow as its holes', whose masses depend strongly on the functional, and whose real carriers often hop as small polarons, while in our tests the electrons' masses of 12 semiconductors were 8% off HSE06's."}, "notes": ["A carrier's mass is the harmonic mean over directions.", "The distance to the next band is the least at one k-point, among the states within 0.1 eV of the edge.", "Spin–orbit coupling splits a degenerate valence top, and can make the holes' density-of-states mass lighter.", "Values are capped at 50 mₑ. A heavier mass is only rough, and the interpolation's noise can make it far too light.", "Coordinates of k are in the reciprocal axes of the conventional cell.", "The remaining notes are on the crystal's structure and ground state.", "r²SCAN puts Cu's and Ag's filled d levels too high, so such a compound's gap is typically 1 to 2 eV too narrow, and can close."], "caution": "The crystal's structure or ground state is in some doubt; see the notes after the results.", "structure": {"cell": {"a": 6.994, "b": 6.365, "c": 7.198}, "sites": [["Ag", "4c", 0, 0.1595, 0.25], ["B", "4c", 0, 0.6572, 0.25], ["F", "8f", 0, 0.2135, 0.5924], ["F", "8g", 0.1624, 0.5275, 0.25]], "relaxed_in": "r²SCAN", "starting_structure": "a calculated one from the Open Quantum Materials Database"}, "values": {"electron_mass_mₑ": 0.65, "electron_masses_by_direction_mₑ": {"along b": 0.62, "along a": 0.66, "along c": 0.66}, "electron_density_of_states_mass_mₑ": 0.64, "effective_density_of_conduction_states_at_300_K_per_cm3": 1.3e+19, "conduction_bottom_at": "Γ", "distance_to_the_next_conduction_band_eV": 1.68, "hole_mass_mₑ": 8.9, "hole_masses_by_direction_mₑ": {"along c": 4.4, "along a": 11, "along b": "over 50"}, "hole_density_of_states_mass_mₑ": 22, "effective_density_of_valence_states_at_300_K_per_cm3": 2.6e+21, "valence_top_at": "near k = (0.67, 0, 0.47)", "distance_to_the_next_valence_band_eV": 0.0}, "ground_state": {"method": "r²SCAN", "program": "dft", "energy_above_hull_meV_per_atom": 12, "magnetic_order": "none"}, "notes_on_the_results": {"notes": ["Holes, whose edge lies at a point near k = (0.67, 0, 0.47): 4.42 mₑ along c, 11.2 along a and 51 along b, with a harmonic mean of 8.94. Their density-of-states mass, with all bands and valleys, is 21.8 mₑ. Two bands meet at the edge, to within 5 meV.", "The remaining notes are on the crystal's structure and ground state.", "The crystal's relaxation moved far from the starting structure.", "The crystal lies 12 meV per atom above another structure of this formula, a measured one (COD 1509210) in space group Pnma."]}, "run_times": {"this_property": ["r²SCAN single point with band energies, 2 runs (12 atoms, 72 k-points): 9 s (bands at 1 k-point) and 16 s (bands at 69 k-points) on 4 vCPUs (Intel Xeon).", "r²SCAN single point with band energies, 4 runs (12 atoms, 72 k-points): from 5 s (bands at 122 k-points) to 8 s (bands at 286 k-points) on 16 vCPUs (AMD EPYC), summing to 24 s.", "BoltzTraP2, band interpolation and Boltzmann transport (12 atoms, 9 bands, 437 irreducible k-points): 8 s on 4 vCPUs (AMD EPYC).", "Together these used 8.6 vCPU-minutes."]}}